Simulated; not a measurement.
{"formula": "Ti2FeNiSb2", "space_group": "R3m", "property": "Seebeck coefficient against doping and temperature", "of": {"carriers": "electrons"}, "method": {"name": "Boltzmann equation at a constant relaxation time, on r²SCAN's bands with spin–orbit coupling", "program": "The DFT code and BoltzTraP2 26.3.1", "known_error": "In our only tests with gaps over 1 eV in r²SCAN, on three oxides and TiCoSb, whose gaps reach 2.2 eV, it fell short of all 14 measured coefficients, typically by a third."}, "notes": ["BoltzTraP2 interpolated the bands from 229 k-points that symmetry leaves distinct, and misses further points near the edges by about 1 meV.", "In an intermetallic compound of a transition metal, HSE06 can make the gap far too wide.", "Each mass is that of one parabolic band with as many electrons and the same conductivity or Seebeck coefficient. Those are of the electrons alone, and count the undoped crystal's own among them.", "The values without an axis are for grains of all orientations side by side.", "While one sign of carrier conducts, the coefficient depends on how the relaxation time changes with energy, and not on its length. The second set of values has scattering in proportion to the density of states, which in doped crystals missed measurements by more, nearly always falling short, and sometimes had the wrong sign.", "Doping only moves the Fermi level in the static crystal's bands, which is crude at 10²¹ per cm³. Phonon drag and polarons are left out, and whether the crystal can be so doped or so heated isn't calculated."], "caution": "Some of these results are doubtful; see the notes after them.", "values": {"net_doping_per_cm3": [1e+18, 1e+19, 1e+20, 1e+21], "seebeck_coefficient_microvolt_per_K": {"300 K": [-751, -553, -357, -176], "600 K": [-828, -632, -434, -238], "900 K": [-16, -588, -466, -269]}, "seebeck_coefficient_with_scattering_by_density_of_states_microvolt_per_K": {"300 K": [-652, -454, -261, -105], "600 K": [-769, -579, -382, -196], "900 K": [318, -445, -435, -244]}, "seebeck_coefficient_by_axis_microvolt_per_K": {"a": {"300 K": [-743, -545, -350, -170], "600 K": [-829, -633, -435, -240], "900 K": [-16, -592, -472, -275]}, "c": {"300 K": [-766, -568, -371, -185], "600 K": [-827, -631, -432, -234], "900 K": [-18, -579, -456, -257]}}, "conductivity_over_relaxation_time_1e18_per_ohm_m_s": {"300 K": [0.012, 0.12, 1.2, 10], "600 K": [0.0084, 0.083, 0.83, 7.8], "900 K": [0.03, 0.071, 0.65, 6.3]}, "conductivity_over_relaxation_time_by_axis_1e18_per_ohm_m_s": {"a": {"300 K": [0.012, 0.12, 1.2, 10], "600 K": [0.008, 0.08, 0.8, 7.5], "900 K": [0.03, 0.069, 0.64, 6.1]}, "c": {"300 K": [0.012, 0.12, 1.2, 11], "600 K": [0.009, 0.089, 0.89, 8.5], "900 K": [0.031, 0.074, 0.68, 6.5]}}, "undoped_seebeck_coefficient_microvolt_per_K": {"600 K": 281, "900 K": 174}, "undoped_seebeck_coefficient_with_scattering_by_density_of_states_microvolt_per_K": {"600 K": 715, "900 K": 429}, "undoped_seebeck_coefficient_by_axis_microvolt_per_K": {"a": {"600 K": 292, "900 K": 176}, "c": {"600 K": 260, "900 K": 171}}, "undoped_conductivity_over_relaxation_time_1e18_per_ohm_m_s": {"600 K": 0.00056, "900 K": 0.031}, "undoped_conductivity_over_relaxation_time_by_axis_1e18_per_ohm_m_s": {"a": {"600 K": 0.00055, "900 K": 0.031}, "c": {"600 K": 0.00059, "900 K": 0.032}}, "undoped_carriers_of_each_sign_per_cm3": {"600 K": 2.4e+16, "900 K": 1.8e+18}, "fermi_level_above_the_conduction_band_bottom_eV": {"300 K": [-0.16, -0.1, -0.04, 0.03], "600 K": [-0.38, -0.26, -0.14, -0.02], "900 K": [-0.56, -0.45, -0.27, -0.09]}, "conductivity_mass_in_electron_masses": {"300 K": [2.4, 2.4, 2.4, 2.7], "600 K": [3.4, 3.4, 3.4, 3.6], "900 K": [4.3, 4.3, 4.3, 4.5]}, "seebeck_mass_in_electron_masses": {"300 K": [7.3, 7.4, 7.4, 7.8], "600 K": [6.8, 6.8, 6.8, 6.6], "900 K": [5.9, 5.9, 5.8, 5.7]}, "highest_power_factor_over_relaxation_time_1e10_W_per_m_K2_s": {"300 K": 32, "600 K": 44, "900 K": 45}, "doping_at_that_power_factor_per_cm3": {"300 K": 1e+21, "600 K": 1e+21, "900 K": 1e+21}, "seebeck_coefficient_at_that_power_factor_microvolt_per_K": {"300 K": -176, "600 K": -238, "900 K": -269}, "gap_of_these_bands_eV": 1.09}, "structure": {"cell": {"a": 4.176, "c": 20.228}, "sites": [["Ti", "3a", 0, 0, 0], ["Ti", "3a", 0, 0, 0.4927], ["Fe", "3a", 0, 0, 0.1182], ["Ni", "3a", 0, 0, 0.6221], ["Sb", "3a", 0, 0, 0.2447], ["Sb", "3a", 0, 0, 0.7483]], "relaxed_in": "r²SCAN", "starting_structure": "a calculated one from the Materials Project"}, "ground_state": {"method": "r²SCAN", "program": "dft", "energy_above_hull_meV_per_atom": 0, "magnetic_order": "none"}, "notes_on_the_results": {"notes": ["The undoped crystal's own electrons and holes change the coefficient by 10 μV/K or more up to 10¹⁹ per cm³ at 900 K, and the second set's often at heavier doping and lower temperature too. Those values hang on the gap, and on giving electrons and holes the same relaxation time. HSE06 gives these bands a gap of 1.50 eV.", "The bands have a gap of 1.09 eV, against a gap of 1.09 eV without spin–orbit coupling.", "Within 0.3 eV of their bottom, the conduction bands have minima at a point near k = (0, 0.31, 1.39) (6 valleys) and at the zone-boundary point k = (0, 0.5, 1) (3 valleys, 0.17 eV higher). Here k is in the reciprocal axes of the conventional cell. Valleys with a barrier of under 15 meV between them count as one.", "The undoped values hang on the gap, and the coefficient above all on the assumption that electrons and holes have the same relaxation time. At 600 K they hold only for a perfect crystal, since a real one's defects can outnumber so few carriers. At 600 K the coefficient can be tens of μV/K off, since the sums count no state over 18 kT from the Fermi level. At 300 K the gap is too wide for the sums to give them.", "The highest power factor is sought among the dopings of 10¹⁷ to 10²¹ per cm³ that give the coefficient the carriers' own sign, and leave the Fermi level within 0.5 eV of the gap. At 300, 600 and 900 K it is still rising at one of those limits.", "The remaining notes are on the crystal's structure and ground state.", "Without spin–orbit coupling, a narrow gap in r²SCAN of a compound of Sb, Te, Hg or Tl can be too wide as well as too narrow."]}, "run_times": {"this_property": ["r²SCAN+SOC single point with band energies, 2 runs (6 atoms, 108 k-points): 9 s (bands at 48 k-points) and 28 s (bands at 218 k-points) on 16 vCPUs (AMD EPYC).", "r²SCAN+SOC single point with band energies (6 atoms, 108 k-points, bands at 3 k-points): 12 s on 4 vCPUs (AMD EPYC).", "BoltzTraP2, band interpolation and Boltzmann transport (6 atoms, 24 bands, 229 irreducible k-points): 14 s on 4 vCPUs (Intel Xeon).", "BoltzTraP2, band interpolation and search for valleys (6 atoms, 24 bands, 229 irreducible k-points): 6 s on 4 vCPUs (Intel Xeon).", "Together these used 12 vCPU-minutes."]}}